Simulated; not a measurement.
{"formula": "Ti3CoRh2", "space_group": "P4/mmm", "property": "plasma frequency and Fermi velocity", "method": {"name": "r²SCAN", "program": "The DFT code and BoltzTraP2 26.3.1", "known_error": "In our tests on 28 metals, its plasma frequencies missed the measured ones by 13% in the median and were mostly too high, most of all in the magnets Fe and FeSn, at 1.7 and 2.6 times the measured."}, "notes": ["BoltzTraP2 interpolated the bands from 330 irreducible k-points. The sums over the Fermi surface are at 300 K, without spin–orbit coupling. The plasma frequency is Drude's, unscreened. All electrons are taken to have one mean free path λ, which isn't calculated. Correlations that make electrons heavier are left out.", "These are the figures of the magnetic order that is given, and can change much with that order.", "The remaining notes are on the crystal's structure and ground state.", "r²SCAN puts the magnetic metals Cr, Fe and Co too low in energy beside many of their compounds, so one that has been made can seem unstable, most of all where that element is among its competing phases.", "r²SCAN can give a metal moments that are too large, or that the real one lacks, and can choose the wrong order."], "structure": {"cell": {"a": 3.04, "c": 9.287}, "sites": [["Ti", "1a", 0, 0, 0], ["Ti", "2g", 0, 0, 0.3424], ["Co", "1d", 0.5, 0.5, 0.5], ["Rh", "2h", 0.5, 0.5, 0.1686]], "relaxed_in": "r²SCAN", "starting_structure": "a calculated one from the Alexandria database"}, "values": {"plasma_frequency_eV": 3.99, "rms_fermi_velocity_1e5_m_per_s": 3.08, "resistivity_times_mean_free_path_1e-16_ohm_m2": 10.2, "lowest_plasma_frequency_eV": 2.67, "highest_plasma_frequency_eV": 4.5, "resistivity_times_mean_free_path_along_best_axis_1e-16_ohm_m2": 7.86, "resistivity_times_mean_free_path_along_worst_axis_1e-16_ohm_m2": 25.3}, "ground_state": {"method": "r²SCAN", "program": "dft", "energy_above_hull_meV_per_atom": 10, "magnetic_order": "antiferromagnetic"}, "notes_on_the_results": {"notes": ["The plasma frequency is 4.50 eV in the ab plane and 2.67 along c, with a root mean square of 3.99. On their own k-mesh, these sums have 0.92 states per eV and atom at the Fermi level.", "The resistivity times λ is 7.86 × 10⁻¹⁶ Ω m² in the ab plane and 25.3 along c, with a harmonic mean of 10.2."]}, "run_times": {"this_property": ["r²SCAN single point with band energies, 5 runs (12 atoms, 512 k-points, spin-polarised): from 23 s (bands at 63 k-points) to 60 s (bands at 320 k-points) on 16 vCPUs (AMD EPYC), summing to 3.4 min.", "BoltzTraP2, band interpolation and Boltzmann transport, 3 runs (12 atoms): from 6 s (22 bands, 63 irreducible k-points) to 10 s (22 bands, 330 irreducible k-points) on 4 vCPUs (AMD EPYC), summing to 22 s.", "Together these used 56 vCPU-minutes."]}}